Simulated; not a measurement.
{"formula": "YbMo6Se8", "space_group": "R-3", "property": "magnetic moments under pressure", "method": {"name": "r²SCAN, from cells of slightly less and more volume with the shape and atoms relaxed, at 0 K", "program": "dft", "known_error": "In our tests of r²SCAN on three strongly magnetic metals, the net moment's fall with pressure was within 12% of the measured one in two of them, but three times too small in YFe₂, and in 29 crystals whose d ln m/d ln V was 1 or more, another meta-GGA found no magnetic order in half, and typically differed by a factor of two in the rest."}, "notes": ["The values leave out spin–orbit coupling.", "The remaining notes are on the crystal's structure and ground state.", "r²SCAN binds trivalent Yb too weakly, by about 0.6 eV for each Yb atom beyond its usual error, and divalent YbCl₂ by 0.4, in our tests against measurement. It also puts Yb's filled 4f levels too high, which narrows the gap of a compound of divalent Yb or closes it."], "caution": "Some of these results are doubtful; see the notes after them.", "structure": {"cell": {"a": 9.55, "c": 11.864}, "sites": [["Yb", "3a", 0, 0, 0], ["Mo", "18f", 0.0167, 0.1684, 0.4065], ["Se", "6c", 0, 0, 0.2381], ["Se", "18f", 0.0021, 0.6266, 0.749]], "relaxed_in": "r²SCAN", "starting_structure": "a calculated one from the Materials Project"}, "values": {"log_moment_slope_with_log_volume": null, "hydrostatic_bulk_modulus_GPa": 63.0}, "ground_state": {"method": "r²SCAN", "program": "dft", "energy_above_hull_meV_per_atom": 0, "magnetic_order": "ferromagnetic", "kind_of_order_is_decided_in_this_method": false}, "notes_on_the_results": {"notes": ["With 2% less and more volume (steps of 0.02 in ln V), and the shape and atoms relaxed, in the same magnetic order, the pressure changes by +1.34 and −1.19 GPa, which is a bulk modulus of 63.0 GPa. Each 1% of volume changes a by 0.43% and c by 0.15%.", "The moments are too weak for a slope, at 0.030 μB per atom. From the squeezed cell to the stretched one, the integral of the spin density's size is 0.031, 0.030 and 0.030 μB per atom.", "Its elastic constants didn't settle whether the structure is mechanically stable, and these results are for it with its symmetry kept.", "The remaining notes are on the crystal's structure and ground state.", "The magnetic order is undecided, since the lowest states are too close to rank with confidence. DFT often gives a metal weak moments that the real one lacks, so this one's may not be real.", "The ground state's Fermi level lies about 0.3 eV below a gap of about 1.2 eV, with 2 holes between them for every 15 atoms."]}, "run_times": {"this_property": ["r²SCAN relaxation in a fixed cell, 5 runs (15 atoms, 320 k-points, spin-polarised): from 4.4 min (3 steps) to 19 min (5 steps) on 16 vCPUs, summing to 49 min."]}}